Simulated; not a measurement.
{"formula": "BaMgIn", "space_group": "Imm2", "property": "Bader charges", "method": {"name": "r²SCAN, with Bader's analysis of the density", "program": "our DFT code", "known_error": "In our tests on over 100 crystals, our DFT code's and VASP's mean charges of an element differed by 0.01 e in the median, and by about 0.3 e at most, in perchlorates, where our DFT code's match a calculation with all the electrons."}, "notes": ["A Bader charge is not an oxidation state: in a salt it's usually smaller, and in an alloy it also counts how the atoms share the space.", "Our own script averages the atoms' charges, and gives any maximum of the density on a bond between two like atoms of a non-metal or metalloid to those atoms.", "Electrons between the atoms, as in an electride, count as an atom's unless the density has a maximum there."], "caution": "The crystal's structure or ground state is in some doubt; see the notes after the results.", "values": {"mean_charges_e": {"Ba": 1.11, "Mg": 0.81, "In": -1.92}, "mean_basin_volumes_Å3": {"Ba": 32.0, "Mg": 17.9, "In": 51.5}}, "structure": {"cell": {"a": 5.296, "b": 8.628, "c": 8.883}, "sites": [["Ba", "2a", 0, 0, 0], ["Ba", "2b", 0, 0.5, 0.0856], ["Mg", "4d", 0, 0.199, 0.3808], ["In", "4d", 0, 0.3131, 0.711]], "relaxed_in": "r²SCAN", "starting_structure": "a calculated one from the Open Quantum Materials Database"}, "ground_state": {"method": "r²SCAN", "program": "our DFT code", "energy_above_hull_meV_per_atom": 33, "magnetic_order": "ferromagnetic", "kind_of_order_is_decided_in_this_method": false}, "notes_on_the_results": {"notes": ["The remaining notes are on the crystal's structure and ground state.", "The crystal lies 33 meV per atom above another structure of this formula, one from Alexandria in space group P4/nmm.", "The magnetic order is undecided, since no order with opposed spins was tried. DFT often gives a metal weak moments that the real one lacks, so this one's may not be real."]}, "run_times": {"this_property": ["Our DFT code, r²SCAN single point with Bader charges (6 atoms, 500 k-points, spin-polarised): 37 s on 16 vCPUs (Intel Xeon)."]}}